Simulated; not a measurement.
{"formula": "RbAgCeF6", "space_group": "P312", "property": "electric field gradients and quadrupole couplings", "method": {"name": "r²SCAN", "program": "dft", "known_error": "In our tests on 74 crystals, 83 quadrupole couplings of various elements lay typically 10% from the measured ones, and within 25% four times in five, though small ones can be far off."}, "notes": ["The gradients are for atoms at rest. Vzz is the tensor's principal value of largest size. A coupling is the size of eQVzz/h, for the isotope's tabulated quadrupole moment Q (Stone, IAEA, INDC(NDS)-0833, 2021).", "Spin–orbit coupling is left out, which can move the gradients at and beside Ce. In our tests it moved some heavy elements' by next to nothing, and Bi's in Bi₂Se₃ by over half.", "The remaining notes are on the crystal's structure and ground state.", "r²SCAN puts Cu's and Ag's filled d levels too high, so such a compound's gap is typically 1 to 2 eV too narrow, and can close."], "values": {"sites": {"Rb": {"Vzz_1e21_V_per_m2": -0.5, "asymmetry": 0.0, "Vzz_axis": "along c", "isotope": "87Rb", "quadrupole_coupling_size_MHz": 1.6, "highest_NQR_line_MHz": 0.802}, "Ag": {"Vzz_1e21_V_per_m2": 2.72, "asymmetry": 0.0}, "Ce": {"Vzz_1e21_V_per_m2": 5.84, "asymmetry": 0.0}, "F": {"Vzz_1e21_V_per_m2": -2.46, "asymmetry": 0.58}}}, "structure": {"cell": {"a": 6.191, "c": 5.795}, "sites": [["Rb", "1a", 0, 0, 0], ["Ag", "1d", "1/3", "2/3", 0.5], ["Ce", "1f", "2/3", "1/3", 0.5], ["F", "6l", 0.3818, 0.0345, 0.7077]], "relaxed_in": "r²SCAN", "starting_structure": "a calculated one from the Alexandria database"}, "ground_state": {"method": "r²SCAN", "program": "dft", "energy_above_hull_meV_per_atom": 83, "magnetic_order": "none"}, "notes_on_the_results": {"notes": ["The remaining notes are on the crystal's structure and ground state.", "The crystal's relaxation began in space group C2 with 9 atoms in the primitive cell, and ended within 0.03 Å of the higher symmetry of space group P312."]}, "run_times": {"this_property": ["r²SCAN single point with electric field gradients (9 atoms, 192 k-points): 49 s on 4 vCPUs (AMD EPYC)."]}}